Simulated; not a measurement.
{"series": "Selective deposition: a molecule's loss from a layer of SiPh(OMe)₃ [trimethoxy(phenyl)silane] on amorphous SiO₂ with 4.1 OH per nm², by each co-reactant", "what_changes": "the co-reactant", "about": "These values are gathered from the members' own records, and the series may have further members that aren't given here. A pair of members is compared in the methods that have both. The methods disagree on it if two put it in opposite orders, each by more than any stated margin, and it's otherwise too close to tell if one is within that margin. Signs are counted likewise. A percentage is null where the mean size is within the margin. Agreement between methods doesn't show that they're right.", "quantities": [{"quantity": "the energy of the fastest reaction's top, from the reactants, in eV", "methods_and_checks": ["Each member is the first loss from one small, full layer, of a molecule from its better-held half (or of the nearest pairs, for a disulfide). A molecule's going back as it came is left out of the losses by heat. Which sorts were searched depends on what lies near those molecules, such as a proton of the face's, so a difference between members may be their packings' doing. A lower path, or another reaction altogether, may exist. Plane-wave PAW DFT on slabs in the DFT code. Learned potentials proposed the structures, r²SCAN+rVV10 converged them, and any other method is a single point on those. Energies have no zero-point terms. The fastest of the searched reactions is taken for each member, by transition-state theory at 250 °C and 10 Pa, so its sort can change along the series. No rate can exceed the gas's collisions with a site. A star marks what is bound to the surface, and an amorphous face is one small patch, whose sites may not be typical. A product can fall back until its by-product leaves, or until a further step uses it up, which is assumed to take a second. An H atom that splits off an arriving molecule on a metal is assumed not to return. This method's transition states missed our check against measurements: r²SCAN+rVV10 put 18 of 19, mostly of small molecules on silicon and metals, lower against the gas than experiments do, and was off by 0.38 eV on average (76% of their mean size, or 3.7 decades in a rate at 250 °C), and rev-vdW-DF2 by 0.30 eV (59%). A second check judged r²SCAN+rVV10's mean errors by pass marks that we fixed beforehand. Its measurements are mostly of small molecules, and its desorptions mostly of weakly bound ones, near 200 K. The 55 free-energy barriers to desorption from metals were 22% off, mostly too high, which passes, but is no better than guessing one value for all (rev-vdW-DF2 was 30% off, mostly too low, and misses). Without Au and Ag r²SCAN+rVV10's error is 32%, which would miss. The 31 on bare oxides and graphite were 18% off, which passes (rev-vdW-DF2 was 29% off, and misses). The 20 prefactors of desorption were 1.5 decades off, mostly too high, which only just passes, but is no better than guessing one value for all. The 16 free-energy barriers to a first reaction on metals were 26% off, mostly too low, which misses (rev-vdW-DF2 was 26% off, mostly too low, and misses). The 14 free-energy barriers to a layer's decomposition on metals were 51% off, mostly too high, which misses, and is no better than guessing one value for all (rev-vdW-DF2 was 50% off, and misses). The worst was four times too high, in a perfect layer that left its fragments no free site, and 3 more layers gave no value. The 10 chances that a precursor reacts at a collision were 4.2 decades off, too high in 8, which misses, and is no better than guessing one value for all (rev-vdW-DF2 was 4.0 decades off, too high in 8, and misses). About half of those references are our estimates from the dose that saturates a face, whereas the calculation is for its best site. The 12 chances that H₂ or CH₄ reacts at a collision with a metal were 1.6 decades off, too high in 12, which passes (rev-vdW-DF2 was 1.0 decades off, too high in 10, and passes). The 43 full layers' densities were 27% off, which misses. On metals the outcome was right for 42 of 43 molecules that react on heating, and 18 of 27 that leave whole, which misses. Another 5 of its slowest cases hadn't ended. No rate was checked for a precursor of Mo, Ru or Hf, on a native oxide, or for any precursor on a layer. These are calculated steps on ideal slabs, and no forecast of whether or where a film grows, even where the methods agree. A rule that we built on such steps called 22 of 50 published cases of selective deposition rightly (44%), where always saying “no selectivity” gets 25."], "members": [{"member": "H₂ [hydrogen]", "note": "C₈H₁₁O₂Si* + H₂ → C₈H₁₂O₂Si + H*. The layer is crowded, in that its weakest molecule gains 0.4 eV less than a lone one in r²SCAN+rVV10. Any one molecule's loss can relieve that, so a fast loss may only thin the layer.", "r²SCAN+rVV10": 2.54, "rev-vdW-DF2": 2.48, "optB88-vdW": 2.59, "HSE06-D3(BJ)": 2.51, "ωB97M-V": 2.68}, {"member": "H₂O [water]", "note": "C₈H₁₁O₂Si* + H₂O → C₈H₁₂O₃Si + H*. A stretch of its way has no located saddle, and a higher one may lie there. The layer is crowded, in that its weakest molecule gains 0.4 eV less than a lone one in r²SCAN+rVV10. Any one molecule's loss can relieve that, so a fast loss may only thin the layer.", "r²SCAN+rVV10": 0.91, "rev-vdW-DF2": 0.92, "optB88-vdW": 0.93, "HSE06-D3(BJ)": 1.05, "ωB97M-V": 1.05}], "agreement": {"margin": 0.03, "all methods": {"on_each_member's_sign": {"agree": 2, "disagree": 0}, "on_each_pair's_order": {"agree": 1, "disagree": 0}}, "rev-vdW-DF2 against r²SCAN+rVV10": {"on_each_member's_sign": {"agree": 2, "disagree": 0}, "on_each_pair's_order": {"agree": 1, "disagree": 0}, "mean_difference": -0.025, "mean_absolute_difference_as_percent_of_the_mean_size": 2.0, "mean_absolute_difference_in_changes_between_members_as_percent_of_their_mean_size": 4.3}, "optB88-vdW against r²SCAN+rVV10": {"on_each_member's_sign": {"agree": 2, "disagree": 0}, "on_each_pair's_order": {"agree": 1, "disagree": 0}, "mean_difference": 0.035, "mean_absolute_difference_as_percent_of_the_mean_size": 2.0, "mean_absolute_difference_in_changes_between_members_as_percent_of_their_mean_size": 1.8}, "HSE06-D3(BJ) against r²SCAN+rVV10": {"on_each_member's_sign": {"agree": 2, "disagree": 0}, "on_each_pair's_order": {"agree": 1, "disagree": 0}, "mean_difference": 0.055, "mean_absolute_difference_as_percent_of_the_mean_size": 4.9, "mean_absolute_difference_in_changes_between_members_as_percent_of_their_mean_size": 10.4}, "ωB97M-V against r²SCAN+rVV10": {"on_each_member's_sign": {"agree": 2, "disagree": 0}, "on_each_pair's_order": {"agree": 1, "disagree": 0}, "mean_difference": 0.14, "mean_absolute_difference_as_percent_of_the_mean_size": 8.1, "mean_absolute_difference_in_changes_between_members_as_percent_of_their_mean_size": 0.0}}}, {"quantity": "the fastest reaction's barrier from the bound molecule, in eV", "methods_and_checks": ["Each member is the first loss from one small, full layer, of a molecule from its better-held half (or of the nearest pairs, for a disulfide). A molecule's going back as it came is left out of the losses by heat. Which sorts were searched depends on what lies near those molecules, such as a proton of the face's, so a difference between members may be their packings' doing. A lower path, or another reaction altogether, may exist. Plane-wave PAW DFT on slabs in the DFT code. Learned potentials proposed the structures, r²SCAN+rVV10 converged them, and any other method is a single point on those. Energies have no zero-point terms. The fastest of the searched reactions is taken for each member, by transition-state theory at 250 °C and 10 Pa, so its sort can change along the series. No rate can exceed the gas's collisions with a site. A star marks what is bound to the surface, and an amorphous face is one small patch, whose sites may not be typical. A product can fall back until its by-product leaves, or until a further step uses it up, which is assumed to take a second. An H atom that splits off an arriving molecule on a metal is assumed not to return. This method's transition states missed our check against measurements: r²SCAN+rVV10 put 18 of 19, mostly of small molecules on silicon and metals, lower against the gas than experiments do, and was off by 0.38 eV on average (76% of their mean size, or 3.7 decades in a rate at 250 °C), and rev-vdW-DF2 by 0.30 eV (59%). A second check judged r²SCAN+rVV10's mean errors by pass marks that we fixed beforehand. Its measurements are mostly of small molecules, and its desorptions mostly of weakly bound ones, near 200 K. The 55 free-energy barriers to desorption from metals were 22% off, mostly too high, which passes, but is no better than guessing one value for all (rev-vdW-DF2 was 30% off, mostly too low, and misses). Without Au and Ag r²SCAN+rVV10's error is 32%, which would miss. The 31 on bare oxides and graphite were 18% off, which passes (rev-vdW-DF2 was 29% off, and misses). The 20 prefactors of desorption were 1.5 decades off, mostly too high, which only just passes, but is no better than guessing one value for all. The 16 free-energy barriers to a first reaction on metals were 26% off, mostly too low, which misses (rev-vdW-DF2 was 26% off, mostly too low, and misses). The 14 free-energy barriers to a layer's decomposition on metals were 51% off, mostly too high, which misses, and is no better than guessing one value for all (rev-vdW-DF2 was 50% off, and misses). The worst was four times too high, in a perfect layer that left its fragments no free site, and 3 more layers gave no value. The 10 chances that a precursor reacts at a collision were 4.2 decades off, too high in 8, which misses, and is no better than guessing one value for all (rev-vdW-DF2 was 4.0 decades off, too high in 8, and misses). About half of those references are our estimates from the dose that saturates a face, whereas the calculation is for its best site. The 12 chances that H₂ or CH₄ reacts at a collision with a metal were 1.6 decades off, too high in 12, which passes (rev-vdW-DF2 was 1.0 decades off, too high in 10, and passes). The 43 full layers' densities were 27% off, which misses. On metals the outcome was right for 42 of 43 molecules that react on heating, and 18 of 27 that leave whole, which misses. Another 5 of its slowest cases hadn't ended. No rate was checked for a precursor of Mo, Ru or Hf, on a native oxide, or for any precursor on a layer. These are calculated steps on ideal slabs, and no forecast of whether or where a film grows, even where the methods agree. A rule that we built on such steps called 22 of 50 published cases of selective deposition rightly (44%), where always saying “no selectivity” gets 25."], "members": [{"member": "H₂ [hydrogen]", "note": "C₈H₁₁O₂Si* + H₂ → C₈H₁₂O₂Si + H*. The layer is crowded, in that its weakest molecule gains 0.4 eV less than a lone one in r²SCAN+rVV10. Any one molecule's loss can relieve that, so a fast loss may only thin the layer.", "r²SCAN+rVV10": 2.57, "rev-vdW-DF2": 2.52, "optB88-vdW": 2.65, "HSE06-D3(BJ)": 2.57, "ωB97M-V": 2.73}, {"member": "H₂O [water]", "note": "C₈H₁₁O₂Si* + H₂O → C₈H₁₂O₃Si + H*. A stretch of its way has no located saddle, and a higher one may lie there. The layer is crowded, in that its weakest molecule gains 0.4 eV less than a lone one in r²SCAN+rVV10. Any one molecule's loss can relieve that, so a fast loss may only thin the layer.", "r²SCAN+rVV10": 1.67, "rev-vdW-DF2": 1.6, "optB88-vdW": 1.68, "HSE06-D3(BJ)": 1.69, "ωB97M-V": 1.74}], "agreement": {"margin": 0.03, "all methods": {"on_each_member's_sign": {"agree": 2, "disagree": 0}, "on_each_pair's_order": {"agree": 1, "disagree": 0}}, "rev-vdW-DF2 against r²SCAN+rVV10": {"on_each_member's_sign": {"agree": 2, "disagree": 0}, "on_each_pair's_order": {"agree": 1, "disagree": 0}, "mean_difference": -0.06, "mean_absolute_difference_as_percent_of_the_mean_size": 2.8, "mean_absolute_difference_in_changes_between_members_as_percent_of_their_mean_size": 2.2}, "optB88-vdW against r²SCAN+rVV10": {"on_each_member's_sign": {"agree": 2, "disagree": 0}, "on_each_pair's_order": {"agree": 1, "disagree": 0}, "mean_difference": 0.045, "mean_absolute_difference_as_percent_of_the_mean_size": 2.1, "mean_absolute_difference_in_changes_between_members_as_percent_of_their_mean_size": 7.8}, "HSE06-D3(BJ) against r²SCAN+rVV10": {"on_each_member's_sign": {"agree": 2, "disagree": 0}, "on_each_pair's_order": {"agree": 1, "disagree": 0}, "mean_difference": 0.01, "mean_absolute_difference_as_percent_of_the_mean_size": 0.5, "mean_absolute_difference_in_changes_between_members_as_percent_of_their_mean_size": 2.2}, "ωB97M-V against r²SCAN+rVV10": {"on_each_member's_sign": {"agree": 2, "disagree": 0}, "on_each_pair's_order": {"agree": 1, "disagree": 0}, "mean_difference": 0.115, "mean_absolute_difference_as_percent_of_the_mean_size": 5.4, "mean_absolute_difference_in_changes_between_members_as_percent_of_their_mean_size": 10.0}}}, {"quantity": "the fastest reaction's effective free-energy barrier G at 250 °C and 10 Pa, in eV, such that its rate for a site is (kT/h) exp(−G/kT)", "methods_and_checks": ["Each member is the first loss from one small, full layer, of a molecule from its better-held half (or of the nearest pairs, for a disulfide). A molecule's going back as it came is left out of the losses by heat. Which sorts were searched depends on what lies near those molecules, such as a proton of the face's, so a difference between members may be their packings' doing. A lower path, or another reaction altogether, may exist. Plane-wave PAW DFT on slabs in the DFT code. Learned potentials proposed the structures, r²SCAN+rVV10 converged them, and any other method is a single point on those. Energies have no zero-point terms. The fastest of the searched reactions is taken for each member, by transition-state theory at 250 °C and 10 Pa, so its sort can change along the series. No rate can exceed the gas's collisions with a site. A star marks what is bound to the surface, and an amorphous face is one small patch, whose sites may not be typical. A product can fall back until its by-product leaves, or until a further step uses it up, which is assumed to take a second. An H atom that splits off an arriving molecule on a metal is assumed not to return. This method's transition states missed our check against measurements: r²SCAN+rVV10 put 18 of 19, mostly of small molecules on silicon and metals, lower against the gas than experiments do, and was off by 0.38 eV on average (76% of their mean size, or 3.7 decades in a rate at 250 °C), and rev-vdW-DF2 by 0.30 eV (59%). A second check judged r²SCAN+rVV10's mean errors by pass marks that we fixed beforehand. Its measurements are mostly of small molecules, and its desorptions mostly of weakly bound ones, near 200 K. The 55 free-energy barriers to desorption from metals were 22% off, mostly too high, which passes, but is no better than guessing one value for all (rev-vdW-DF2 was 30% off, mostly too low, and misses). Without Au and Ag r²SCAN+rVV10's error is 32%, which would miss. The 31 on bare oxides and graphite were 18% off, which passes (rev-vdW-DF2 was 29% off, and misses). The 20 prefactors of desorption were 1.5 decades off, mostly too high, which only just passes, but is no better than guessing one value for all. The 16 free-energy barriers to a first reaction on metals were 26% off, mostly too low, which misses (rev-vdW-DF2 was 26% off, mostly too low, and misses). The 14 free-energy barriers to a layer's decomposition on metals were 51% off, mostly too high, which misses, and is no better than guessing one value for all (rev-vdW-DF2 was 50% off, and misses). The worst was four times too high, in a perfect layer that left its fragments no free site, and 3 more layers gave no value. The 10 chances that a precursor reacts at a collision were 4.2 decades off, too high in 8, which misses, and is no better than guessing one value for all (rev-vdW-DF2 was 4.0 decades off, too high in 8, and misses). About half of those references are our estimates from the dose that saturates a face, whereas the calculation is for its best site. The 12 chances that H₂ or CH₄ reacts at a collision with a metal were 1.6 decades off, too high in 12, which passes (rev-vdW-DF2 was 1.0 decades off, too high in 10, and passes). The 43 full layers' densities were 27% off, which misses. On metals the outcome was right for 42 of 43 molecules that react on heating, and 18 of 27 that leave whole, which misses. Another 5 of its slowest cases hadn't ended. No rate was checked for a precursor of Mo, Ru or Hf, on a native oxide, or for any precursor on a layer. These are calculated steps on ideal slabs, and no forecast of whether or where a film grows, even where the methods agree. A rule that we built on such steps called 22 of 50 published cases of selective deposition rightly (44%), where always saying “no selectivity” gets 25."], "members": [{"member": "H₂ [hydrogen]", "note": "C₈H₁₁O₂Si* + H₂ → C₈H₁₂O₂Si + H*. In r²SCAN+rVV10 that rate is 10^-22.7 s⁻¹. The layer is crowded, in that its weakest molecule gains 0.4 eV less than a lone one in r²SCAN+rVV10. Any one molecule's loss can relieve that, so a fast loss may only thin the layer.", "r²SCAN+rVV10": 3.71, "rev-vdW-DF2": 3.65, "optB88-vdW": 3.76, "HSE06-D3(BJ)": 3.69, "ωB97M-V": 3.85}, {"member": "H₂O [water]", "note": "C₈H₁₁O₂Si* + H₂O → C₈H₁₂O₃Si + H*. A stretch of its way has no located saddle, and a higher one may lie there. In r²SCAN+rVV10 that rate is 10^-8.7 s⁻¹. The layer is crowded, in that its weakest molecule gains 0.4 eV less than a lone one in r²SCAN+rVV10. Any one molecule's loss can relieve that, so a fast loss may only thin the layer.", "r²SCAN+rVV10": 2.25, "rev-vdW-DF2": 2.26, "optB88-vdW": 2.27, "HSE06-D3(BJ)": 2.4, "ωB97M-V": 2.39}], "agreement": {"margin": 0.05, "all methods": {"on_each_member's_sign": {"agree": 2, "disagree": 0}, "on_each_pair's_order": {"agree": 1, "disagree": 0}}, "rev-vdW-DF2 against r²SCAN+rVV10": {"on_each_member's_sign": {"agree": 2, "disagree": 0}, "on_each_pair's_order": {"agree": 1, "disagree": 0}, "mean_difference": -0.025, "mean_absolute_difference_as_percent_of_the_mean_size": 1.2, "mean_absolute_difference_in_changes_between_members_as_percent_of_their_mean_size": 4.8}, "optB88-vdW against r²SCAN+rVV10": {"on_each_member's_sign": {"agree": 2, "disagree": 0}, "on_each_pair's_order": {"agree": 1, "disagree": 0}, "mean_difference": 0.035, "mean_absolute_difference_as_percent_of_the_mean_size": 1.2, "mean_absolute_difference_in_changes_between_members_as_percent_of_their_mean_size": 2.1}, "HSE06-D3(BJ) against r²SCAN+rVV10": {"on_each_member's_sign": {"agree": 2, "disagree": 0}, "on_each_pair's_order": {"agree": 1, "disagree": 0}, "mean_difference": 0.065, "mean_absolute_difference_as_percent_of_the_mean_size": 2.9, "mean_absolute_difference_in_changes_between_members_as_percent_of_their_mean_size": 11.6}, "ωB97M-V against r²SCAN+rVV10": {"on_each_member's_sign": {"agree": 2, "disagree": 0}, "on_each_pair's_order": {"agree": 1, "disagree": 0}, "mean_difference": 0.14, "mean_absolute_difference_as_percent_of_the_mean_size": 4.7, "mean_absolute_difference_in_changes_between_members_as_percent_of_their_mean_size": 0.0}}}]}